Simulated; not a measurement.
{"formula": "ZnTiN2", "space_group": "Pna2_1", "property": "spontaneous polarisation and its reversal", "method": {"name": "r²SCAN, by the Berry phase along a path from a relaxed non-polar structure, at 0 K", "program": "The DFT code, with our own scripts for that structure, the path, the branch and the barrier", "known_error": "In our tests on 22 ferroelectric phases, the polarisation at 0 K was typically 28% from the one measured at finite temperature and usually too high, by half or more in all five with barriers under 5 meV per atom. At worst it was 6.6 times the measured one in SrBi₂Ta₂O₉ and 3.5 times in Sn₂P₂S₆, or 1.9 and 2.3 times other published values, which we took up only after seeing those misses. No measurement tests the barrier or the field."}, "notes": ["The polarisation is the change from the reference, a non-polar structure halfway to the reversed crystal, on the one branch that the Berry phase follows over 7 points of a path from there to the crystal, which are interpolated and not relaxed. It is the charge that this route carries, and one that moves other atoms, or turns whole molecules, can give another size or the opposite sign.", "The reference was relaxed with its symmetry held, and is given with its own axes, origin and order of sites.", "The shifts of the crystal's sites run from the reference to the crystal, and are measured from the mean of the N atoms.", "The reference is the top of the path. Another route could be easier.", "The ideal field comes from the path's steepest slope of the energy against the polarisation, with the whole crystal turning over at once. Real crystals switch at far lower fields, by moving the walls between domains, if they don't break down first.", "Of six far references that were found, DFT was given only the two that a learned potential, PET-OMat, chose after relaxing each itself. No value here is the potential's.", "The remaining notes are on the crystal's structure and ground state.", "The gap in r²SCAN is typically 20 to 30% too narrow, by our tests."], "caution": "Some of these results are doubtful; see the notes after them.", "values": {"spontaneous_polarisation_μC_per_cm2": 123, "switching_barrier_upper_bound_meV_per_atom": 55.3, "polar_well_depth_upper_bound_meV_per_atom": 55.3, "ideal_switching_field_upper_bound_MV_per_cm": 20.4, "its_components_along_the_axes_μC_per_cm2": {"c": -123}, "quanta_between_branches_μC_per_cm2": {"c": 43.4}, "shifts_along_the_polarisation_Å": {"Zn": 0.61, "Ti": 0.61, "N1": -0.06, "N2": 0.06}, "reference_band_gap_eV": 0.95, "reference_energy_above_the_crystal_meV_per_atom": 55.3, "reference_structure": {"space_group": "Pnma", "cell": {"a": 6.014, "b": 4.324, "c": 6.937}, "sites": [["Zn", "4c", 0.0865, 0.25, 0.1178], ["Ti", "4c", 0.0808, 0.25, 0.63], ["N", "4c", 0.4048, 0.25, 0.6341], ["N", "4c", 0.4311, 0.25, 0.1136]]}}, "structure": {"cell": {"a": 5.653, "b": 6.525, "c": 5.189}, "sites": [["Zn", "4a", 0.0867, 0.124, 0], ["Ti", "4a", 0.0835, 0.6258, 0.0008], ["N", "4a", 0.0709, 0.6147, 0.6301], ["N", "4a", 0.0896, 0.1349, 0.6058]], "relaxed_in": "r²SCAN", "starting_structure": "a calculated one from the Materials Project"}, "ground_state": {"method": "r²SCAN", "program": "dft", "energy_above_hull_meV_per_atom": 0, "magnetic_order": "none"}, "notes_on_the_results": {"notes": ["The path has a gap at every point that was calculated.", "The search went on to far references, which take a large shear, or a shift of over 1.2 Å for some atom or 0.56 Å as a root mean square. Their paths' values are printed only for comparison, since a real crystal may well not switch by so long a route.", "A far one, in space group P2_1/c, lies 296 meV per atom above the crystal. Its unrelaxed path's barrier is 346 meV per atom, and it carries 138 μC/cm².", "A far one, in space group C222_1, lies 180 meV per atom above the crystal. Its unrelaxed path's barrier is 524 meV per atom, and it carries 72.4 μC/cm².", "The remaining notes are on the crystal's structure and ground state.", "Only estimates put some other structures of this formula higher, so one may still be lower. They rest partly on a stored DFT result in the DFT code's r²SCAN, and partly on a structure that a learned potential relaxed, and DFT didn't."]}, "run_times": {"this_property": ["r²SCAN relaxation, 3 runs (16 atoms, 48 k-points): from 12 s (2 steps) to 34 s (12 steps) on 4 vCPUs (AMD EPYC), summing to 63 s.", "r²SCAN relaxation, 3 runs (16 atoms): from 8 s (120 k-points, 2 steps) to 12 s (48 k-points, 10 steps) on 16 vCPUs (AMD EPYC), summing to 29 s.", "r²SCAN single point, 2 runs (16 atoms): 22 s (210 k-points) and 27 s (192 k-points) on 4 vCPUs (AMD EPYC).", "r²SCAN single point (16 atoms, 240 k-points): 7 s on 16 vCPUs (AMD EPYC).", "r²SCAN single point with band energies, 3 runs (16 atoms): from 11 s (120 k-points, bands at 151 k-points) to 14 s (150 k-points, bands at 227 k-points) on 16 vCPUs (AMD EPYC), summing to 38 s.", "r²SCAN single point with band energies, 5 runs (16 atoms): from 11 s (48 k-points, bands at 4 k-points) to 20 s (120 k-points, bands at 5 k-points) on 4 vCPUs (AMD EPYC), summing to 71 s.", "r²SCAN single point with Berry-phase polarisation, 10 runs (16 atoms): from 50 s to 2.1 min (both of those: 240 k-points) on 4 vCPUs (AMD EPYC), summing to 15 min.", "r²SCAN single point with Berry-phase polarisation, 19 runs (16 atoms): from 36 s (294 k-points) to 64 s (252 k-points) on 16 vCPUs (AMD EPYC), summing to 14 min.", "The learned potential PET-OMat, screening of polarisation-switching paths (16 atoms, 6 paths): 26 s on 4 vCPUs (Intel Xeon).", "Together these used 5.4 vCPU-hours."]}}